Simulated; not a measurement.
{"formula": "SrMn3(P2O7)2", "space_group": "P2_1/c", "property": "effective masses", "method": {"name": "r²SCAN+U without spin–orbit coupling or phonons, as the bare bands' conductivity masses, averaged over each edge's carriers at 300 K", "program": "The DFT code and BoltzTraP2 26.3.1"}, "notes": ["A carrier's mass is the harmonic mean over directions.", "The distance to the next band is the least at one k-point, among the states within 0.1 eV of the edge.", "A density-of-states mass is that of one band with both spins which would hold as many carriers.", "The moments are held in their order, which a real crystal may have lost at 300 K. Another order, even of nearly the same energy, can halve or double a heavy mass.", "Values are capped at 50 mₑ. A heavier mass is only rough, and the interpolation's noise can make it far too light.", "These masses can depend strongly on the U, and with the same U two codes differed by a quarter in one of our tests. Real carriers in such a crystal may hop as small polarons, which are left out.", "Coordinates of k are in the reciprocal axes of the conventional cell.", "The remaining notes are on the crystal's structure and ground state.", "In our tests on oxides of divalent Mn or Ni, the gap in r²SCAN with a U was mostly too narrow, by up to 1.8 eV.", "r²SCAN+U can choose the wrong magnetic order, or give one to a crystal that really has none."], "caution": "Some of these results are doubtful; see the notes after them.", "structure": {"cell": {"a": 7.69, "b": 7.819, "c": 9.662, "beta": 111.68}, "sites": [["Sr", "2a", 0, 0, 0], ["Mn", "2b", 0.5, 0, 0], ["Mn", "4e", 0.3078, 0.1201, 0.4668], ["P", "4e", 0.106, 0.061, 0.7044], ["P", "4e", 0.3803, 0.7044, 0.1925], ["O", "4e", 0.0889, 0.5212, 0.8], ["O", "4e", 0.1213, 0.1833, 0.5884], ["O", "4e", 0.1819, 0.6227, 0.1776], ["O", "4e", 0.2298, 0.117, 0.864], ["O", "4e", 0.3309, 0.8735, 0.1113], ["O", "4e", 0.4666, 0.5815, 0.1132], ["O", "4e", 0.4907, 0.7143, 0.359]], "relaxed_in": "r²SCAN+U (U = 1.7 eV on Mn)", "starting_structure": "a measured one from the Crystallography Open Database"}, "values": {"electron_mass_mₑ": 0.49, "electron_masses_by_direction_mₑ": {"at 7° from a": 0.47, "at 7° from the normal to the ab plane": 0.5, "along b": 0.52}, "electron_density_of_states_mass_mₑ": 0.31, "effective_density_of_conduction_states_at_300_K_per_cm3": 4.3e+18, "conduction_bottom_at": "Γ", "distance_to_the_next_conduction_band_of_its_spin_eV": 0.87, "distance_to_the_conduction_bottom_of_the_other_spin_eV": 0.2, "hole_mass_mₑ": 14, "hole_masses_by_direction_mₑ": {"along c": 7.5, "along b": 12, "normal to the bc plane": "over 50"}, "hole_density_of_states_mass_mₑ": 7.9, "effective_density_of_valence_states_at_300_K_per_cm3": 5.6e+20, "valence_top_at": "zone-boundary point k = (0.5, 0, 0)", "distance_to_the_next_valence_band_of_its_spin_eV": 0.0, "distance_to_the_valence_top_of_the_other_spin_eV": 0.2}, "ground_state": {"method": "r²SCAN+U", "program": "dft", "energy_above_hull_meV_per_atom": 0, "magnetic_order": "ferrimagnetic", "kind_of_order_is_decided_in_this_method": false}, "notes_on_the_results": {"notes": ["Holes, whose edge lies at the zone-boundary point k = (0.5, 0, 0): 7.55 mₑ along c, 12.1 along b and 370 normal to the bc plane, with a harmonic mean of 13.8. Their density-of-states mass, that of one band with both spins which would hold as many carriers as all their valleys do, is 7.90 mₑ. At the edge's own wavevector, the next band of its spin lies 0.15 eV lower. Among the states within 0.1 eV of the edge, that vertical distance falls to zero. The other spin's edge lies about 0.20 eV lower.", "The remaining notes are on the crystal's structure and ground state.", "The magnetic order is undecided, since the lowest states are too close to rank with confidence.", "The gap depends on the order: in r²SCAN+U and on the same k-points, another state, with opposed spins and no net moment, has a gap that is 0.10 eV wider."], "on_the_method": {"known_error": "We have no test on magnets or on bands as narrow as its holes', whose masses depend strongly on the functional and the U, and whose real carriers often hop as small polarons."}}, "run_times": {"this_property": ["r²SCAN+U single point with band energies, 7 runs (44 atoms, 72 k-points, spin-polarised): from 58 s (bands at 39 k-points) to 4.2 min (bands at 255 k-points) on 16 vCPUs (AMD EPYC), summing to 20 min.", "BoltzTraP2, band interpolation and Boltzmann transport (44 atoms, 12 bands, 512 irreducible k-points): 7 s on 4 vCPUs (AMD EPYC).", "Together these used 5.4 vCPU-hours."]}}